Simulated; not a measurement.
{"conductor": "IrAl (CsCl type)", "boundary": "Σ11 (113)[1-10] symmetric tilt boundary", "disorientation_deg": 50.5, "series": ["The resistance of grain boundaries in IrAl (CsCl type): symmetric tilt about [1-10]", "The resistance of grain boundaries in IrAl (CsCl type): symmetric tilt about [11-2]", "The resistance of grain boundaries in IrAl (CsCl type): the misorientation of the (113) twin, on other planes through [1-10]", "The resistance of the Σ11 (113)[1-10] symmetric tilt boundary in cubic conductors"], "method": "Landauer transmission at zero bias between two semi-infinite perfect crystals, from plane-wave PAW DFT in our DFT code, in r²SCAN, PBEsol, LAK (the meta-GGA of Lebeda, Aschebrock and Kümmel) and PBEsol+SOC (with spin–orbit coupling), all on one structure. The junction's potential comes from a slab of 108 atoms, with about 15 Å or more of each crystal, k-points that span 38 Å or more, a Gaussian smearing of 0.1 eV and no search for lower electronic states. The program then solved that slab again with Fermi–Dirac occupations at 300 K, on k-points that it chose for an error of 1% in the resistance (603 inequivalent ones in r²SCAN, where the table of runs counts the first run's). Each crystal's potential comes from a bulk run of its own. The plane waves fade out smoothly around 570 eV in r²SCAN, 330 eV in PBEsol, 570 eV in LAK and 330 eV in PBEsol+SOC. The conductance per area, G, is averaged over the electrons' energies at 300 K, with the atoms at rest, and is summed over 1,281 inequivalent k-points in r²SCAN, which the program refined. With G₁ and G₂ the perfect crystals' ballistic conductances, the specific resistance is 1/G − (1/G₁ + 1/G₂)/2, a formula that takes the arriving electrons' directions to be randomised. 1 fΩ m² is 10⁻¹⁵ Ω m².", "structure_found_by": "The clean boundary is flat, ordered and at 0 K. 425 trials on interatomic potentials, ranked by the learned potential PET-MAD, proposed its forms, at the crystal's own composition. r²SCAN relaxed the best in a periodic bicrystal, whose boundaries are about 13 Å apart, and this is the lowest that ended soundly, or the simplest that ties with it. It was then set between two perfect crystals at r²SCAN's lattice, which were held at the offset of that bicrystal's grains, and r²SCAN relaxed the 19 Å between them again, in a slab with about 7 Å or more of each.", "tests": "On 15 ordered grain boundaries in 11 conductors, 25 Å of each crystal in the slab changed the resistance by at most 0.5%. Relaxing a region about 10 Å thicker around each of those boundaries changed its resistance by at most 2%. As a second code, SIESTA with TBtrans repeated 200 of our smaller ordered boundaries in PBEsol, on the same structures and by the same formula. Of those, 95 had a guest, and 183 were drawn at random. It gave no result on 2 more. Our DFT code's whole resistance differed from SIESTA's by a median 1.3%, and by at most 20%.", "lab_check": "We found no usable measurement of the resistance of a boundary or fault in such a compound. On elemental metals' clean boundaries this method missed its lab check, as in earlier studies, since real polycrystals resisted up to several times as much.", "doubts": ["Some of these results are doubtful; see the notes after them."], "results": {"r²SCAN": {"specific_resistance_fOhm_m2": 9.09, "conductance_per_fOhm_m2": 0.08137, "perfect_crystal's_ballistic_conductance_per_fOhm_m2": 0.313, "percent_of_channels_reflected": 74.0, "program's_estimate_of_the_k_sum's_error_in_the_conductance_percent": 0.7}, "PBEsol": {"specific_resistance_fOhm_m2": 7.77, "conductance_per_fOhm_m2": 0.0925, "perfect_crystal's_ballistic_conductance_per_fOhm_m2": 0.329, "percent_of_channels_reflected": 71.9, "program's_estimate_of_the_k_sum's_error_in_the_conductance_percent": 0.7}, "LAK": {"specific_resistance_fOhm_m2": 11.3, "conductance_per_fOhm_m2": 0.06754, "perfect_crystal's_ballistic_conductance_per_fOhm_m2": 0.282, "percent_of_channels_reflected": 76.1, "program's_estimate_of_the_k_sum's_error_in_the_conductance_percent": 0.8}, "PBEsol+SOC": {"specific_resistance_fOhm_m2": 7.36, "conductance_per_fOhm_m2": 0.09455, "perfect_crystal's_ballistic_conductance_per_fOhm_m2": 0.311, "percent_of_channels_reflected": 69.6, "program's_estimate_of_the_k_sum's_error_in_the_conductance_percent": 0.8}}, "range_across_methods_as_percent_of_their_mean": 44.0, "resistivity_that_one_such_boundary_across_a_line_every_10_nm_would_add_uOhm_cm": {"r²SCAN": 90.9, "PBEsol": 77.7, "LAK": 113, "PBEsol+SOC": 73.6}, "copper_calculated_likewise": {"boundary": "Σ5 (210)[001] symmetric tilt boundary", "specific_resistance_fOhm_m2": {"r²SCAN": 0.142, "PBEsol": 0.14, "LAK": 0.146}, "this_boundary's_over_that": {"r²SCAN": 64, "PBEsol": 55, "LAK": 77}}, "the_boundary": {"about": "In r²SCAN, for the clean boundary in the periodic bicrystal. A bond joins unlike atoms within 3.24 Å. An atom is disturbed if its neighbours lie, as a root mean square, over a tenth of the shortest bond from their places in either grain.", "lattice_constants_A": [2.994, 2.994, 2.994], "energy_J_m2": 1.444, "excess_volume_A3_per_A2": 0.5, "repeat's_area_A2": 29.7, "the_boundary's_plane_is": "no mirror or glide plane", "disturbed_atoms_per_nm2": 37.0, "net_bonds_missing_per_nm2": 16.8, "shortest_distances_A": {"bicrystal": {"Al–Al": 2.85, "Al–Ir": 2.43, "Ir–Ir": 2.6}, "bulk": {"Al–Al": 2.99, "Al–Ir": 2.59, "Ir–Ir": 2.99}}}, "its_electrons": {"method": "r²SCAN", "percent_reflected_at_0.15_eV_below_the_Fermi_level_at_it_and_0.15_eV_above": [68, 75, 68], "least_and_most_Bader_charge_e": {"between_the_crystals": {"Al": [2.05, 2.33], "Ir": [-2.72, -2.03]}, "in_the_lower_crystal": {"Al": 2.33, "Ir": -2.33}}}, "structure": {"repeat_in_the_plane_A": [[4.2336, 0.0, 0.0], [2.1168, 7.0206, 0.0]], "lower_crystal": {"fills_the_heights_below_A": 3.405, "vectors_A": [[4.2336, 0.0, 0.0], [2.1168, 7.0206, 0.0], [2.1168, 1.9147, 0.9026]], "atoms_A": [["Ir", 2.117, 0.011, 6.79], ["Al", 2.117, 1.287, 9.047]]}, "atoms_between_A": [["Al", 2.117, 3.83, 3.63], ["Ir", 2.117, 1.274, 4.092], ["Al", 4.234, 5.742, 4.539], ["Ir", 4.234, 3.184, 4.986], ["Al", 4.234, 0.623, 5.448], ["Ir", 2.117, 5.101, 5.869], ["Al", 2.117, 2.536, 6.349], ["Ir", 2.117, -0.018, 6.791], ["Al", 4.234, 4.456, 7.26], ["Ir", 4.234, 1.884, 7.69], ["Al", 2.117, 6.363, 8.2], ["Ir", 2.117, 3.803, 8.544], ["Al", 2.117, 1.208, 9.069], ["Ir", 4.234, 5.702, 9.489], ["Al", 4.234, 3.107, 9.962], ["Ir", 4.234, 0.579, 10.451], ["Al", 2.117, 5.091, 10.869], ["Ir", 2.117, 2.462, 11.218], ["Al", 2.117, -0.002, 11.926], ["Ir", 4.234, 4.397, 12.063], ["Al", 2.117, 3.662, 13.327], ["Ir", 2.117, 6.264, 13.378], ["Al", 4.234, 1.801, 13.749], ["Ir", 4.234, 4.357, 14.66], ["Al", 4.234, 6.961, 14.784], ["Ir", 2.117, 2.424, 15.444], ["Al", 2.117, 5.067, 15.84], ["Ir", 4.234, 0.571, 16.255], ["Al", 4.234, 3.105, 16.783], ["Ir", 4.234, 5.697, 17.226], ["Al", 2.117, 1.203, 17.644], ["Ir", 2.117, 3.786, 18.157], ["Al", 2.117, 6.344, 18.533], ["Ir", 4.234, 1.867, 19.024], ["Al", 4.234, 4.441, 19.464], ["Ir", 4.234, 6.989, 19.923], ["Al", 2.117, 2.522, 20.371], ["Ir", 2.117, 5.083, 20.84], ["Al", 4.234, 0.606, 21.275], ["Ir", 4.234, 3.167, 21.727], ["Al", 4.234, 5.724, 22.184], ["Ir", 2.117, 1.256, 22.622]], "upper_crystal": {"fills_the_heights_above_A": 22.86, "vectors_A": [[-4.2336, 0.0, 0.0], [-2.1168, -7.0206, 0.0], [-2.1168, -1.9147, 0.9026]], "atoms_A": [["Ir", 4.234, 7.01, 19.927], ["Al", 4.234, 5.733, 22.183]]}}, "notes_on_the_results": {"doubts": ["In the transmission's longer slab r²SCAN leaves a force of 0.22 eV/Å on a relaxed atom."]}, "run_times": ["r²SCAN relaxation between two leads, in our DFT code (74 atoms): 10 s on one H200.", "r²SCAN transmission in our DFT code (108 atoms): 1,269 s on one H200.", "PBEsol transmission in our DFT code (108 atoms): 359 s on one H200.", "LAK transmission in our DFT code (108 atoms): 1,365 s on one H200.", "PBEsol+SOC transmission in our DFT code (108 atoms): 1,733 s on one H200."]}